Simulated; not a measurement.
{"formula": "C11H11N3O2", "space_group": "P-1", "property": "orbital make-up of the electronic states", "method": {"name": "r²SCAN+rVV10, with Löwdin's projections of the states", "program": "our DFT code", "known_error": "In our tests on 61 crystals, our DFT code and VASP agreed within 0.05 eV on a centre and 1 point on a share nine times in ten, but another choice of orbitals often changes a share by 10 to 60% of itself, and typically moves a centre by 0.1 eV, or by 0.3 for an early metal's d and 0.7 for a metal's p."}, "notes": ["Our DFT code projects the states on free atoms' orbitals, made orthogonal by Löwdin's method, and our own script averages over energy, so counts and shares are approximate.", "A shell's centre is the mean energy of the middle 80% of its filled states, over all its element's atoms, and its marks are the means around their 10% and 90% points. Its count includes its share of the bonds, so a formally empty shell has one too.", "Energies are from the valence-band top, and states are counted down to −12 eV. A shell may have gaps between its marks, so its centre is a mean and needn't be a level. Weight in a distant band can pull a mark far out, and the centre too.", "The shares of the highest filled and the lowest empty state are means over any states that are degenerate with them. Those within 0.3 eV can differ, since a flatter band nearby can outweigh that state.", "The rest of the states lies in shells that aren't named, such as most elements' outer s, or in no orbital, as between the atoms."], "caution": "Some of these results are doubtful; see the notes after them.", "structure": {"cell": {"a": 6.871, "b": 7.81, "c": 9.827, "alpha": 101.83, "beta": 94.1, "gamma": 102.09}, "sites": [["C", "2i", 0.0099, 0.2838, 0.0656], ["C", "2i", 0.0761, 0.7237, 0.8087], ["C", "2i", 0.0996, 0.8807, 0.7544], ["C", "2i", 0.1311, 0.5741, 0.7341], ["C", "2i", 0.1726, 0.8822, 0.6291], ["C", "2i", 0.2059, 0.5772, 0.6061], ["C", "2i", 0.2286, 0.7318, 0.5456], ["C", "2i", 0.2964, 0.7419, 0.4141], ["C", "2i", 0.3082, 0.89, 0.3557], ["C", "2i", 0.3737, 0.0523, 0.1724], ["C", "2i", 0.4328, 0.7455, 0.1473], ["H", "2i", 0.0614, 1.0005, 0.8125], ["H", "2i", 0.1145, 0.4529, 0.7733], ["H", "2i", 0.1887, 1.0046, 0.5919], ["H", "2i", 0.2673, 1.0118, 0.4076], ["H", "2i", 0.2685, 0.0163, 0.0765], ["H", "2i", 0.3066, 0.6284, 0.1159], ["H", "2i", 0.3332, 0.1578, 0.248], ["H", "2i", 0.3392, 0.6265, 0.3556], ["H", "2i", 0.4456, 0.2892, 0.7942], ["H", "2i", 0.4866, 0.7836, 0.0539], ["H", "2i", 0.4758, 0.8977, 0.8532], ["O", "2i", 0.2268, 0.2851, 0.5992], ["O", "2i", 0.3091, 0.3943, 0.4212], ["N", "2i", 0.0825, 0.2887, 0.963], ["N", "2i", 0.2505, 0.4105, 0.538], ["N", "2i", 0.3709, 0.8965, 0.2315]], "relaxed_in": "r²SCAN+rVV10", "starting_structure": "a measured one from the Crystallography Open Database"}, "values": {"filled_shells": {"C 2p": {"electrons_per_atom": 2.8, "centre_eV": -5.78, "lower_mark_eV": -9.7, "upper_mark_eV": -2.3}, "H 1s": {"electrons_per_atom": 0.7, "centre_eV": -6.41, "lower_mark_eV": -10.1, "upper_mark_eV": -4.0}, "O 2p": {"electrons_per_atom": 4.4, "centre_eV": -4.35, "lower_mark_eV": -9.2, "upper_mark_eV": -2.0}, "N 2p": {"electrons_per_atom": 2.8, "centre_eV": -5.74, "lower_mark_eV": -8.9, "upper_mark_eV": -2.2}}, "shares_within_0.3_eV_of_the_valence_band_top_percent": {"C 2p": 64, "N 2p": 26, "O 2p": 5, "H 1s": 4, "the rest": 1}, "shares_within_0.3_eV_of_the_conduction_band_bottom_percent": {"O 2p": 38, "C 2p": 31, "N 2p": 27, "H 1s": 1, "the rest": 3}, "shares_of_the_highest_filled_state_percent": {"C 2p": 65, "N 2p": 26, "H 1s": 4, "O 2p": 4, "the rest": 1}, "shares_of_the_lowest_empty_state_percent": {"O 2p": 39, "C 2p": 31, "N 2p": 27, "H 1s": 1, "the rest": 3}}, "ground_state": {"method": "r²SCAN+rVV10", "program": "our DFT code", "energy_above_hull_meV_per_atom": 351, "magnetic_order": "none"}, "notes_on_the_results": {"notes": ["What a shell has below the lowest energy that is counted, as in the 2s bands of N, O and F, is left out, so its count can be short. That limit may run through a band here, so the marks and centres of H 1s may depend on it.", "The remaining notes are on the crystal's structure and ground state.", "Its volume ends 7% smaller than in the measured structure from which it began. The calculation leaves out thermal and zero-point expansion.", "In our tests on crystals of molecules, so narrow a gap in r²SCAN+rVV10 was typically 25 to 40% narrower than HSE06's, which may itself be too narrow."]}, "run_times": {"this_property": ["Our DFT code, r²SCAN+rVV10 single point with density of states (54 atoms, 48 k-points, 432-point k-mesh for the density of states): 98 s on 16 vCPUs (AMD EPYC)."]}}